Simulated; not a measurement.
{"formula": "Ba2YV3O8", "space_group": "Pmmm", "property": "lattice thermal conductivity", "of": {"temperature_K": 300}, "method": {"name": "harmonic phonons by finite displacements in r²SCAN+U", "program": "Our DFT code for the forces and phonopy 4.13 for the interpolation, with our own scripts for the force constants and sums", "known_error": "In our tests of r²SCAN, 11 of 136 crystals with a measured structure had an imaginary mode, and in 7 crystals whose lowest mode was at 20i to 73i cm⁻¹, VASP's lay within 9 cm⁻¹ of it."}, "notes": ["The electrons are smeared by 0.15 eV, which weakens any anomaly that comes from the Fermi surface.", "The modes are counted in a larger cell than the crystal's primitive one, and each wave holds several of the crystal's own. So Γ, the zone's boundary and a wave that doubles the cell are here the larger cell's, and no frequency counts as the crystal's value at one of those.", "r²SCAN can invent an imaginary mode in a magnetic metal: in our test it gave a stable ferromagnet (hcp Co) a large one, in two programs.", "The k-points can move a metal's low modes far: in our tests a denser mesh raised one by half in one metal, and made a large imaginary one real in another.", "The spectrum is that of this magnetic state, and weak moments that the real metal lacks could hide an instability.", "Wavevectors q are in the reciprocal axes of the conventional cell.", "The remaining notes are on the crystal's structure and ground state.", "r²SCAN+U can choose the wrong magnetic order, or give one to a crystal that really has none."], "caution": "Some of these results are doubtful; see the notes after them.", "values": {"conductivity_W_per_m_K": null}, "structure": {"cell": {"a": 3.843, "b": 4.055, "c": 11.725}, "sites": [["Ba", "2q", 0, 0, 0.3347], ["Y", "1a", 0, 0, 0], ["V", "1h", 0.5, 0.5, 0.5], ["V", "2t", 0.5, 0.5, 0.1599], ["O", "1d", 0.5, 0, 0.5], ["O", "1g", 0, 0.5, 0.5], ["O", "2r", 0, 0.5, 0.1144], ["O", "2s", 0.5, 0, 0.1227], ["O", "2t", 0.5, 0.5, 0.3157]], "relaxed_in": "r²SCAN+U (U = 1 eV on V)", "starting_structure": "a calculated one from the Materials Project"}, "ground_state": {"method": "r²SCAN+U", "program": "our DFT code", "energy_above_hull_meV_per_atom": 38, "magnetic_order": "antiferromagnetic"}, "notes_on_the_results": {"notes": ["No conductivity was calculated, since the Boltzmann equation needs every phonon to be real.", "The imaginary modes weren't calculated again with more k-points, although too few can make one where the bands are steep.", "There are imaginary modes at 6 of the 6 wavevectors that were calculated. The lowest calculated mode is 589i cm⁻¹ at q = (0, 0, 1/2). It has 66% of its kinetic energy on O and 34% on V, and moves the atoms mostly along b. O moves furthest. So the crystal, as calculated, would distort at 0 K. But the noise in the force constants is put at 1.07 eV/Å², far above the usual. With a Hubbard U that can mean that the slightest shifts rearrange the electrons, so that the forces aren't proportional to them. The size of that frequency then means little.", "With a Hubbard U, so large an imaginary mode, beside unusually noisy force constants, may mean that the electrons' calculated state is itself unstable, or nearly so, to an order of charges or orbitals that its cell or symmetry leaves out. It then doesn't show that the real crystal distorts. So none of its frequencies counts as a value.", "The remaining notes are on the crystal's structure and ground state.", "The crystal's relaxation began in space group Cmmm with 28 atoms in the primitive cell, and ended within 0.03 Å of the higher symmetry of space group Pmmm.", "The lowest calculated mixture of competing phases rests on the fitted energy of V, with which that metal's compounds are usually off by 0.1 eV for each of its atoms, and seldom by over 0.3. Alloys and other metal-rich compounds of V are left out in r²SCAN+U, and one of them might lower the mixture.", "The crystal comes out as a metal with its U, which suits insulators: a U favours moments, and an order of charges or orbitals that would open a gap can be missed."]}, "run_times": {"this_property": ["Our DFT code, r²SCAN+U single point, 44 runs (56 atoms, 72 k-points, spin-polarised): 75 s to 25 min each on 16 vCPUs, summing to 6.8 h.", "Our DFT code, r²SCAN+U single point, 80 runs (112 atoms, 36 k-points, spin-polarised): 6.7 to 33 min each on 32 vCPUs, summing to 24 h.", "phonopy, phonon spectrum and thermal properties from given force constants (28 atoms): 3 s on 4 vCPUs (AMD EPYC).", "phonopy, phonon density of states from given force constants (28 atoms): 2 s on 4 vCPUs (AMD EPYC).", "Together these used 892 vCPU-hours."]}}